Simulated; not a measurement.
{"material": "amorphous Ga₇₈Al₁₅In₇ oxide", "family": "amorphous oxide semiconductors", "design": {"base": "Ga", "second": "In", "second_percent": 7, "third": "Al", "third_percent": 15, "fourth": null, "fourth_percent": 0}, "nominal_atomic_percent": {"Al": 6.0, "Ga": 31.2, "In": 2.8, "O": 60.0}, "method": "One cell of this glass, which learned potentials quenched from the melt and DFT then relaxed. One cell's values scatter about the glass's. Springs kept the hot anions from pairing. So fast a quench leaves more disorder than a real glass has, and the composition may really crystallise or unmix. VASP then calculated the cells in r²SCAN+rVV10 at one k-point, without spin. A cell counts as relaxed if no force is over 0.15 eV/Å. A learned potential proposes how the ions follow a strain or a field, and directions in which it slides are pinned. That can leave one cell's modulus a fifth too high. The moduli are Voigt's averages, an upper bound. Neighbours are counted within 1.32 times the cation's usual distance to its three nearest anions, and their means are over the cations. The mean bond length averages each kind of bond's median. The formation energy is from the elements' crystals and molecules, whose runs had their own cutoff and k-meshes, with no correction. The electrons' responses are plain r²SCAN's. The spectrum is of independent electrons on a finer mesh, with the empty bands raised by HSE06's shift. Tauc's line is fitted where α is 30,000 to 200,000 per cm, and no gap is given where it ends well below the cells' lowest transitions. The index is at 633 nm, from ε∞ in a finite field, with that spectrum's dispersion.", "check_against_measurements": {"summary": "Against measurements on dense films and bulk glasses of oxides and oxynitrides, this method's mean error, and its root-mean-square error in a change, were: density 1% low and 5% (45 cases); Young's modulus 18% low and 21% (29 cases); index 1% high and 3% (34 cases); dielectric constant κ 3% low and 37% (76 cases); Tauc gap 13% low and 23% (31 cases, and 1 with no value). Over amorphous materials of all sorts, they were 1% high and 2% for 50 bond lengths, and 1% high and 13% for 53 coordination numbers. No formation energy or thermal conductivity was compared.", "properties": {"density": {"bar": "met", "least_change_taken_as_resolved": "12%"}, "Young's modulus": {"bar": "missed, with an error in a change of 21% (23% among films), against a bar of 11% and 64% for predicting no change", "least_change_taken_as_resolved": "26%"}, "refractive index": {"bar": "missed, with an error in a change of 4.1% among films, against a bar of 3.5% and 19% for predicting no change", "least_change_taken_as_resolved": "7%"}, "dielectric constant κ": {"bar": "missed, with an error in a change of 37% (45% among films), against a bar of 15% and 90% for predicting no change", "least_change_taken_as_resolved": "57%"}, "mean bond length": {"bar": "missed, with an error in a change of 2.7% among films, against a bar of 2% and 22% for predicting no change", "least_change_taken_as_resolved": "4%"}, "mean coordination number": {"bar": "missed, with an error in a change of 13% (15% among films), against a bar of 10% and 69% for predicting no change", "least_change_taken_as_resolved": "17%"}}}, "atoms_in_the_cell": {"Al": 6, "Ga": 31, "In": 3, "O": 60}, "density_g_per_cm3": 5.07, "youngs_modulus_gpa": 108.755, "mean_coordination": 4.6, "mean_bond_length_angstrom": 1.898, "formation_energy_ev_per_atom": -2.159, "static_dielectric_constant": 10.834, "refractive_index": 1.871, "bulk_modulus_gpa": 77.994, "shear_modulus_gpa": 42.898, "electronic_dielectric_constant": 3.401, "hse06_gap_between_levels_at_gamma_ev": 3.385, "failures": [], "structure_from_the_learned_potential": {"cubic_cell_side_angstrom": 10.611, "positions_angstrom": {"Al": [[0.076, 0.878, 9.379], [1.681, 8.743, 9.332], [5.201, 1.767, 2.58], [10.474, 7.5, 2.649], [1.196, 5.813, 0.257], [4.258, 10.072, 3.876]], "Ga": [[5.516, 5.849, 7.944], [10.582, 7.466, 5.376], [2.075, 3.946, 8.872], [5.415, 7.962, 6.052], [6.536, 0.158, 7.306], [1.382, 4.508, 5.628], [3.611, 2.132, 5.515], [6.499, 7.878, 10.153], [7.286, 4.958, 0.566], [8.388, 1.564, 2.499], [9.577, 5.016, 2.999], [4.224, 5.209, 5.113], [0.452, 2.686, 0.841], [4.087, 9.059, 1.024], [4.065, 6.099, 0.141], [6.476, 3.213, 6.583], [0.568, 2.294, 3.828], [8.333, 2.38, 8.999], [3.368, 9.807, 7.169], [9.104, 0.004, 5.458], [6.438, 0.511, 0.065], [5.8, 7.308, 2.971], [3.008, 1.395, 8.769], [0.033, 2.218, 6.91], [7.327, 9.755, 2.617], [5.35, 3.254, 10.03], [1.344, 9.739, 4.549], [2.981, 4.243, 2.555], [8.145, 8.062, 7.356], [2.461, 6.415, 7.49], [6.458, 4.136, 3.526]], "In": [[9.511, 8.154, 10.291], [1.302, 10.081, 1.541], [8.989, 4.861, 6.23]], "O": [[7.837, 9.647, 6.447], [9.817, 2.655, 2.373], [9.385, 6.896, 6.766], [2.614, 4.519, 7.179], [9.508, 6.74, 3.947], [0.861, 4.148, 10.302], [4.15, 1.243, 4.011], [3.529, 2.917, 9.593], [1.246, 1.071, 0.249], [6.701, 6.935, 6.923], [5.568, 4.081, 8.166], [9.989, 1.609, 5.299], [6.843, 2.359, 3.027], [0.095, 4.041, 7.03], [7.819, 4.869, 2.351], [9.524, 1.131, 7.937], [5.223, 1.728, 0.704], [7.318, 4.253, 5.196], [5.113, 6.977, 9.325], [4.262, 6.479, 6.525], [5.197, 8.509, 4.336], [8.485, 0.068, 3.7], [7.865, 8.685, 9.078], [7.354, 7.998, 2.376], [7.276, 3.325, 10.312], [2.382, 8.22, 7.766], [1.631, 3.031, 2.347], [2.667, 5.011, 4.234], [5.54, 5.797, 3.924], [2.72, 5.78, 9.376], [2.453, 8.625, 0.315], [5.21, 9.395, 7.185], [2.873, 10.235, 8.946], [6.831, 1.036, 8.947], [4.808, 3.554, 5.591], [3.749, 1.142, 7.069], [9.648, 2.035, 10.273], [1.796, 2.587, 5.329], [3.025, 9.761, 5.301], [7.893, 0.282, 1.178], [4.844, 7.379, 1.373], [5.392, 4.845, 0.407], [8.066, 3.542, 7.595], [0.167, 9.702, 9.406], [0.91, 0.452, 3.373], [1.271, 6.375, 6.044], [0.619, 7.147, 9.805], [10.415, 4.212, 4.419], [1.087, 8.103, 3.737], [3.212, 9.732, 2.482], [2.68, 5.588, 1.301], [1.283, 2.012, 8.38], [5.597, 9.466, 10.598], [7.814, 6.596, 10.542], [4.68, 3.532, 2.733], [10.587, 5.981, 1.675], [6.529, 1.463, 6.115], [10.52, 9.365, 5.705], [5.636, 10.498, 2.683], [10.167, 8.815, 1.543]]}}, "structure_relaxed_by_dft": {"cubic_cell_side_angstrom": 10.592, "positions_angstrom": {"Al": [[0.081, 0.866, 9.355], [1.664, 8.708, 9.324], [5.183, 1.765, 2.571], [10.426, 7.469, 2.662], [1.179, 5.806, 0.247], [4.247, 10.054, 3.869]], "Ga": [[5.521, 5.824, 7.927], [10.57, 7.474, 5.384], [2.031, 3.928, 8.815], [5.428, 7.941, 6.035], [6.508, 0.152, 7.288], [1.391, 4.502, 5.618], [3.617, 2.118, 5.535], [6.463, 7.871, 10.146], [7.275, 4.949, 0.554], [8.376, 1.569, 2.485], [9.557, 4.956, 2.986], [4.215, 5.196, 5.119], [0.454, 2.684, 0.835], [4.069, 9.057, 1.022], [4.044, 6.099, 0.122], [6.494, 3.205, 6.559], [0.563, 2.303, 3.826], [8.323, 2.37, 8.977], [3.359, 9.786, 7.175], [9.057, 0.036, 5.47], [6.425, 0.516, 0.058], [5.805, 7.294, 2.956], [3.014, 1.377, 8.823], [0.069, 2.213, 6.876], [7.32, 9.738, 2.607], [5.335, 3.245, 10.014], [1.331, 9.747, 4.536], [2.979, 4.242, 2.535], [8.139, 8.05, 7.367], [2.468, 6.405, 7.478], [6.442, 4.128, 3.52]], "In": [[9.464, 8.136, 10.294], [1.28, 10.049, 1.529], [9.0, 4.876, 6.237]], "O": [[7.798, 9.607, 6.423], [9.776, 2.719, 2.358], [9.4, 6.896, 6.796], [2.656, 4.498, 7.135], [9.487, 6.695, 3.97], [0.835, 4.143, 10.275], [4.155, 1.242, 4.014], [3.503, 2.941, 9.593], [1.272, 1.071, 0.24], [6.716, 6.901, 6.908], [5.563, 4.049, 8.148], [9.942, 1.64, 5.274], [6.825, 2.348, 3.015], [0.124, 4.046, 7.058], [7.787, 4.878, 2.346], [9.519, 1.118, 7.903], [5.19, 1.723, 0.696], [7.342, 4.255, 5.177], [5.087, 6.971, 9.288], [4.261, 6.479, 6.52], [5.209, 8.511, 4.321], [8.479, 0.072, 3.69], [7.832, 8.706, 9.077], [7.367, 7.976, 2.344], [7.269, 3.303, 10.304], [2.352, 8.216, 7.746], [1.631, 3.02, 2.342], [2.663, 4.986, 4.223], [5.524, 5.795, 3.928], [2.682, 5.776, 9.345], [2.436, 8.569, 0.325], [5.2, 9.366, 7.18], [2.872, 10.195, 8.971], [6.803, 1.053, 8.916], [4.83, 3.538, 5.573], [3.775, 1.138, 7.102], [9.632, 2.009, 10.26], [1.787, 2.546, 5.356], [3.019, 9.76, 5.292], [7.894, 0.278, 1.159], [4.861, 7.377, 1.346], [5.381, 4.848, 0.394], [8.074, 3.557, 7.588], [0.161, 9.681, 9.414], [0.885, 0.469, 3.344], [1.283, 6.37, 6.031], [0.591, 7.134, 9.787], [10.426, 4.19, 4.425], [1.066, 8.097, 3.737], [3.185, 9.714, 2.487], [2.664, 5.59, 1.29], [1.293, 1.994, 8.364], [5.562, 9.469, 10.552], [7.799, 6.585, 10.489], [4.672, 3.526, 2.714], [10.561, 5.96, 1.677], [6.598, 1.449, 6.078], [10.496, 9.382, 5.714], [5.614, 10.473, 2.652], [10.129, 8.793, 1.56]]}}, "run_times": ["melt and quench on the learned potential PET-MAD-S 1.6 (with VASP's single points, to correct its pressure), 6 runs (100 atoms): 1,665 to 3,563 s each on 16 vCPUs (AMD EPYC, Intel Xeon).", "r²SCAN+rVV10 relaxation in VASP, 6 runs (100 atoms): 539 to 3,284 s each on 16 vCPUs (AMD EPYC, Intel Xeon).", "r²SCAN response to a field in VASP, 4 runs (100 atoms): 1,036 to 2,867 s each on 16 vCPUs (AMD EPYC, Intel Xeon).", "r²SCAN+rVV10 force constants in VASP, 4 runs (100 atoms): 1,039 to 1,679 s each on 16 vCPUs (Intel Xeon).", "r²SCAN+rVV10 elastic constants in VASP, 6 runs (100 atoms): 1,708 to 2,750 s each on 16 vCPUs (AMD EPYC, Intel Xeon).", "HSE06 levels in VASP, 4 runs (100 atoms): 248 to 501 s each on 16 vCPUs (AMD EPYC).", "r²SCAN optical spectrum in VASP, 4 runs (100 atoms): 1,037 to 1,735 s each on 16 vCPUs (AMD EPYC, Intel Xeon)."]}